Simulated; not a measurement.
{"formula": "Ni5Rh6Pt", "space_group": "Cmmm", "property": "orbital make-up of the electronic states", "method": {"name": "r²SCAN, with Löwdin's projections of the states", "program": "our DFT code", "known_error": "In our tests on 61 crystals, our DFT code and VASP agreed within 0.05 eV on a centre and 1 point on a share nine times in ten, but another choice of orbitals often changes a share by 10 to 60% of itself, and typically moves a centre by 0.1 eV, or by 0.3 for an early metal's d and 0.7 for a metal's p."}, "notes": ["Our DFT code projects the states on free atoms' orbitals, made orthogonal by Löwdin's method, and our own script averages over energy, so counts and shares are approximate.", "A shell's centre is the mean energy of the middle 80% of its filled states, over all its element's atoms, and its marks are the means around their 10% and 90% points. Its count includes its share of the bonds, so a formally empty shell has one too.", "Energies are from the Fermi level, and states are counted down to −12 eV. A shell may have gaps between its marks, so its centre is a mean and needn't be a level. Weight in a distant band can pull a mark far out, and the centre too.", "Densities of states are of both spins, and are converged to about 5%, except beside narrow peaks and in dips. Those at the Fermi level are averaged over about 0.1 eV, so beside a steep edge they take in its tail.", "The rest of the states lies in shells that aren't named, such as most elements' outer s, or in no orbital, as between the atoms. Most metals' empty p shells aren't projected on, so their neighbours' counts and shares take in part of that weight.", "These states are calculated without spin–orbit coupling, which would split Pt 5d.", "The remaining notes are on the crystal's structure and ground state.", "The magnetic orders were compared without spin–orbit coupling, which is strong on Rh, and can change which is lowest.", "r²SCAN can give a metal moments that are too large, or that the real one lacks, and can choose the wrong order."], "values": {"filled_shells": {"Ni 3d": {"electrons_per_atom": 8.7, "centre_eV": -2.3, "lower_mark_eV": -4.3, "upper_mark_eV": -0.7}, "Rh 4d": {"electrons_per_atom": 8.3, "centre_eV": -2.96, "lower_mark_eV": -5.4, "upper_mark_eV": -0.6}, "Pt 5d": {"electrons_per_atom": 8.9, "centre_eV": -3.94, "lower_mark_eV": -5.9, "upper_mark_eV": -1.0}}, "states_at_the_fermi_level_per_eV_per_atom": 1.12, "mean_states_per_eV_per_atom_in_ranges_from_the_fermi_level": {"−1.5 to 0 eV": 1.56, "−0.3 to 0 eV": 1.15, "0 to 0.3 eV": 1.19, "0 to 1.5 eV": 0.84}, "shares_at_the_fermi_level_percent": {"Rh 4d": 52, "Ni 3d": 35, "Pt 5d": 6, "the rest": 7}, "states_at_the_fermi_level_per_eV_per_atom_of_its_element": {"Ni 3d": 0.95, "Rh 4d": 1.17, "Pt 5d": 0.78}}, "structure": {"cell": {"a": 3.712, "b": 11.172, "c": 7.424}, "sites": [["Ni", "2a", 0, 0, 0], ["Ni", "4i", 0, 0.3348, 0], ["Ni", "4j", 0, 0.3304, 0.5], ["Rh", "4l", 0, 0.5, 0.2405], ["Rh", "8n", 0, 0.1689, 0.2443], ["Pt", "2d", 0, 0, 0.5]], "relaxed_in": "r²SCAN", "starting_structure": "a calculated one from the Alexandria database"}, "ground_state": {"method": "r²SCAN", "program": "our DFT code", "energy_above_hull_meV_per_atom": 54, "magnetic_order": "ferromagnetic"}, "notes_on_the_results": {"notes": ["Within 1.5 eV of the Fermi level the density of states, per eV and atom and averaged over about 0.1 eV, is highest (2.02) at the lower end of that range. Within 1.5 eV of the Fermi level it is lowest (0.30) at the upper end of that range."]}, "run_times": {"this_property": ["Our DFT code, r²SCAN single point with density of states (12 atoms, 500 k-points, 3,249-point k-mesh for the density of states, spin-polarised): 4.2 min on 16 vCPUs (Intel Xeon)."]}}